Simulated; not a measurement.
{"formula": "Mo4Fe3", "space_group": "P6/mmm", "property": "electric field gradients and quadrupole couplings", "method": {"name": "r²SCAN", "program": "dft", "known_error": "In our tests on 74 crystals, none a known magnet or with a U, 83 quadrupole couplings lay typically 10% from the measured ones, but small ones can be far off, and in four salts with nearly degenerate d orbitals Fe's Mössbauer splittings were mostly 1.6 to 3 times too large."}, "notes": ["The gradients are for atoms at rest. Vzz is the tensor's principal value of largest size. A coupling is the size of eQVzz/h, for the isotope's tabulated quadrupole moment Q (Stone, IAEA, INDC(NDS)-0833, 2021). A site's number counts its element's sites in the structure's order.", "The gradients are those of the magnetic state, whose order, uneven filling of the orbitals or slight distortion can give a site a gradient or an asymmetry that the structure's symmetry forbids. Where it makes a site's atoms differ, the largest is given. An NQR line leaves out the hyperfine field of that order, which would split it.", "The remaining notes are on the crystal's structure and ground state.", "r²SCAN puts the magnetic metals Cr, Fe and Co too low in energy beside many of their compounds, so one that has been made can seem unstable, most of all where that element is among its competing phases.", "r²SCAN can give a metal moments that are too large, or that the real one lacks, and can choose the wrong order."], "caution": "Some of these results are doubtful; see the notes after them.", "structure": {"cell": {"a": 4.788, "c": 4.855}, "sites": [["Mo", "2c", "1/3", "2/3", 0], ["Mo", "2e", 0, 0, 0.2415], ["Fe", "3g", 0.5, 0, 0.5]], "relaxed_in": "r²SCAN", "starting_structure": "a calculated one from the Alexandria database"}, "values": {"sites": {"Mo1": {"Vzz_1e21_V_per_m2": 0.34, "asymmetry": 0.0, "Vzz_axis": "along c", "isotope": "95Mo", "quadrupole_coupling_size_MHz": 0.179, "highest_NQR_line_MHz": 0.054}, "Mo2": {"Vzz_1e21_V_per_m2": 9.44, "asymmetry": 0.0, "Vzz_axis": "along c (towards a neighbouring Mo)", "isotope": "95Mo", "quadrupole_coupling_size_MHz": 5.02, "highest_NQR_line_MHz": 1.51}, "Fe": {"Vzz_1e21_V_per_m2": 2.01, "asymmetry": 0.13}}}, "ground_state": {"method": "r²SCAN", "program": "dft", "energy_above_hull_meV_per_atom": 137, "magnetic_order": "antiferromagnetic"}, "notes_on_the_results": {"notes": ["By Löwdin's projections, Mo1's d orbitals hold 5.31 electrons, and dxy + dx²−y² − (dxz + dyz)/2 − dz² is +0.04, with z along the axis of Vzz; Mo2's d orbitals hold 5.40 electrons, and dxy + dx²−y² − (dxz + dyz)/2 − dz² is −0.10, with z along the axis of Vzz. These counts move charge from anions to cations, so they compare only between sites with like neighbours, and to about 0.03 electron. A positive imbalance makes Vzz more positive, but uneven p orbitals, which aren't counted, often outweigh it.", "At Fe, a coarser mesh of k-points may change the gradient by up to a quarter, or by 0.04 × 10²¹ V/m² where it is small."]}, "run_times": {"this_property": ["r²SCAN single point with electric field gradients, 2 runs (14 atoms, spin-polarised): 20 s (605 k-points) and 30 s (1,183 k-points) on 16 vCPUs (AMD EPYC).", "r²SCAN single point (14 atoms, 605 k-points, spin-polarised): 25 s on 16 vCPUs (AMD EPYC).", "Together these used 20 vCPU-minutes."]}}